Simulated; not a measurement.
{"material": "amorphous SiO₂/largely crystalline HfO₂ with an oxide layer of 75% Sr and 25% Te", "family": "dipole layers between amorphous silica and largely crystalline hafnia", "design": {"dopant": "Te", "codopant": "Sr", "share": 75}, "added_cations_1e14_per_cm2": {"Sr": 5.44, "Te": 1.81}, "method": "Learned potentials made this structure. NEP89 quenched the two films, and PET-MAD relaxed them, and then, with every mass set to 25 u, melted the middle of the stack at 5000 K, held it at 3200 K for 4.5 ps, cooled it to 1400 K in 9 ps and then to 100 K, and relaxed it. r²SCAN at 500 eV (PAW, Γ point, dipole correction) then relaxed it for up to 12 steps, towards 0.12 eV/Å. Atoms tagged 0 stayed where the potentials put them, and those tagged 2 moved as one body. The undoped stacks' and crystalline oxides' values were calculated beforehand in the DFT code, with the same PAW files. A threshold shift is the vacuum step of a blank, which is the same stack with a layer of HfO₂, less this stack's.", "check_against_measurements": "This method missed its check: for six elements, differences between mean shifts were 0.32 V off, where 0.25 was allowed and predicting no change gives 0.44. That supports a large change's direction, and not its size. The other quantities are unchecked. Measured with Sr alone, in other stacks: the most negative of five caps of unknown dose (Kirsch et al., Applied Physics Letters, 2008), whose shifts were 0.25 to 0.6 V in size (Sivasubramani et al., VLSI Symposium 2007). No measured shift was compared for Te.", "limits": "There is no silicon channel, gate metal or fixed charge, and the layer was put at the interface by hand. The potentials have no explicit long-range electrostatics. PET-MAD's energies favour large dipoles more than r²SCAN's do, so it probably exaggerates differences between layers. The slab's free faces can set its gap. The melt's height is fixed by an assumed volume for each oxide, which the added thickness mostly repeats.", "note": "This is one small glass. Its step scatters from glass to glass by 0.6 to 1.2 V, depending on the layer, so only the mean of many is a prediction. A state's shares are as the DFT code divides it among the atoms, and another division would give other shares.", "zero_of_the_shifts": "The blank only adds HfO₂ to HfO₂, which should shift nothing, yet its vacuum step lies 0.26 ± 0.05 V from that of the stack with no layer, for an unknown cause. So the zero of these shifts is unsure by about that much, and those from the blank were mostly more negative than the measured ones.", "threshold_shift_of_all_cells_V": {"mean": -1.175, "standard_error": 0.09, "cells": 128, "mean_from_the_stack_with_no_layer": -0.911}, "r2SCAN": {"vacuum_step_hafnia_less_silica_eV": -0.02, "slab_gap_eV": 3.114, "highest_filled_state_shares": {"O": 0.95, "Si": 0.0, "Hf": 0.04, "Te": 0.01, "Sr": 0.01}, "lowest_empty_state_shares": {"O": 0.45, "Si": 0.0, "Hf": 0.07, "Te": 0.46, "Sr": 0.02}, "threshold_shift_V": -1.397, "largest_force_left_eV_per_angstrom": 0.079, "dopants": {"Sr": {"effective_coordination_number": 6.16, "oxygen_bond_angstrom": 2.575, "share_of_its_oxygens_on_Si": 0.43, "share_of_its_oxygens_on_Hf": 0.57}, "Te": {"effective_coordination_number": 2.93, "oxygen_bond_angstrom": 1.902, "share_of_its_oxygens_on_Si": 0.17, "share_of_its_oxygens_on_Hf": 0.67}}, "Si_O_Si_bridges": 44, "oxygens_on_one_Si": 8, "O_O_bonds": 0}, "structure_from_the_learned_potentials": {"cell_angstrom": [10.5, 10.5, 29.0], "elements": "O O O O O O Si O O O O O Si Si O O Si O O Si O O Si Si O O O Si O Si Si O O O O O Si O O O Si O O Si Si Si O Si Si Si Si Si O O Si Si O O O O O Si O O Si O O O O O O O Hf O Hf Hf O Hf Hf Hf O Hf O O O O O O O Hf Hf O Hf Hf O O O O Hf O O O Hf O O O O Hf O O O O O Hf O O O Hf Hf Hf O Hf O O O Hf Hf O O O O O O O O O O Hf Hf O O O Hf O O Te O O Sr O O O Sr O Sr O Sr Sr Sr O Te O", "tags": "110111010000111101000011111101010110011010100010111110011111100110000001211121212222122121212111212211212112111221112111122221221122122221211122111111111111111111", "positions_angstrom": [[9.853, 3.56, 10.533], [4.367, 9.897, 12.304], [5.738, 10.232, 6.138], [7.79, 8.028, 12.686], [2.284, 7.393, 11.571], [4.677, 1.159, 10.362], [6.43, 6.566, 7.366], [1.728, 4.853, 11.009], [1.25, 0.537, 7.251], [0.655, 1.933, 5.13], [3.642, 8.702, 6.576], [6.142, 5.999, 8.888], [6.577, 2.895, 13.086], [5.036, 6.656, 9.868], [10.088, 1.256, 8.892], [6.762, 9.991, 11.13], [0.728, 7.141, 7.767], [2.294, 1.912, 9.26], [9.621, 7.134, 5.22], [8.644, 1.46, 8.105], [10.139, 5.967, 7.524], [3.02, 0.403, 5.458], [2.843, 5.896, 11.702], [8.98, 1.511, 13.741], [8.419, 8.1, 10.132], [2.408, 1.249, 12.547], [9.27, 0.131, 14.443], [0.127, 4.716, 11.358], [0.461, 9.756, 5.025], [7.23, 8.42, 11.212], [0.999, 1.764, 8.287], [4.158, 5.614, 10.737], [2.16, 6.698, 7.114], [0.607, 7.471, 9.343], [7.364, 3.437, 11.728], [4.944, 6.432, 6.651], [1.363, 0.512, 5.634], [7.923, 2.197, 9.43], [10.072, 2.486, 14.522], [7.773, 0.113, 7.879], [3.4, 0.714, 9.437], [8.379, 9.39, 5.708], [5.483, 3.841, 13.695], [7.14, 9.61, 6.765], [4.124, 10.233, 6.515], [3.674, 7.267, 7.286], [5.765, 1.548, 12.58], [10.28, 2.947, 6.115], [1.148, 8.041, 12.557], [9.931, 7.568, 10.462], [2.78, 10.325, 12.001], [8.55, 2.642, 10.903], [7.614, 2.308, 14.183], [0.056, 8.493, 7.171], [9.87, 8.713, 5.718], [5.48, 0.357, 11.564], [9.04, 1.564, 12.072], [10.47, 8.581, 11.602], [3.216, 5.503, 13.176], [9.815, 6.079, 11.074], [10.26, 4.96, 15.382], [9.252, 5.818, 6.168], [8.962, 2.128, 6.653], [5.858, 7.607, 10.885], [0.452, 3.871, 14.389], [9.746, 4.379, 5.524], [3.961, 7.389, 8.882], [6.796, 8.162, 7.429], [7.65, 5.815, 6.573], [4.055, 0.388, 8.009], [0.745, 3.134, 7.431], [2.64, 10.102, 10.372], [5.24, 6.68, 22.445], [8.917, 1.422, 20.39], [7.083, 2.127, 19.61], [5.286, 6.727, 17.824], [5.239, 2.796, 23.918], [6.979, 8.888, 19.841], [3.489, 4.092, 23.548], [1.869, 9.309, 17.463], [1.74, 2.797, 23.921], [6.991, 9.343, 23.546], [10.49, 0.314, 22.16], [6.989, 2.843, 21.964], [10.322, 2.43, 18.37], [5.242, 8.049, 23.916], [5.239, 10.489, 23.97], [0.361, 0.053, 17.355], [3.487, 2.842, 21.963], [0.515, 6.903, 15.722], [3.49, 9.343, 23.546], [8.565, 6.866, 20.345], [6.987, 4.093, 23.548], [0.099, 3.559, 19.921], [5.124, 9.387, 20.314], [2.081, 4.176, 19.77], [3.49, 0.315, 22.156], [6.963, 5.568, 17.904], [8.737, 6.679, 22.446], [10.493, 8.093, 21.96], [1.851, 6.995, 20.327], [9.192, 9.263, 19.414], [10.49, 9.34, 23.547], [3.836, 2.414, 17.81], [3.491, 5.565, 22.159], [1.978, 5.798, 16.529], [7.084, 2.343, 17.693], [1.739, 6.679, 22.444], [1.288, 9.361, 19.649], [5.776, 3.961, 19.947], [3.988, 5.084, 18.328], [8.74, 8.048, 23.917], [8.739, 10.489, 23.975], [7.145, 5.388, 19.846], [0.076, 5.467, 18.997], [1.754, 8.561, 15.636], [10.49, 2.84, 21.966], [10.492, 0.558, 19.37], [10.38, 7.658, 19.723], [3.935, 3.316, 19.687], [1.393, 1.625, 20.348], [5.241, 1.429, 22.445], [3.491, 8.092, 21.961], [1.739, 5.238, 23.971], [5.239, 5.239, 23.973], [2.098, 5.867, 18.525], [1.739, 1.429, 22.448], [8.741, 2.798, 23.921], [6.558, 8.29, 18.002], [7.064, 0.172, 19.051], [8.736, 5.238, 23.974], [6.988, 5.565, 22.158], [0.575, 7.652, 17.772], [6.993, 8.093, 21.96], [1.739, 8.047, 23.915], [6.992, 0.317, 22.158], [1.74, 10.488, 23.973], [3.324, 8.781, 20.065], [10.488, 4.093, 23.55], [5.086, 1.629, 20.201], [5.585, 6.76, 20.178], [8.506, 3.913, 19.794], [8.741, 1.43, 22.449], [10.487, 5.565, 22.16], [4.983, 6.719, 15.915], [4.608, 0.697, 17.72], [0.073, 4.357, 12.898], [1.944, 3.336, 14.603], [8.705, 3.896, 17.059], [0.692, 7.086, 13.721], [1.97, 9.363, 13.056], [8.996, 7.736, 15.576], [3.865, 4.572, 15.478], [3.213, 10.438, 18.768], [3.576, 3.202, 12.274], [3.439, 10.487, 16.274], [4.057, 8.532, 14.666], [8.187, 10.064, 16.753], [1.304, 0.777, 14.86], [3.359, 7.763, 18.296], [7.436, 7.434, 14.535], [6.55, 8.99, 14.983]]}, "structure_after_r2SCAN": {"cell_angstrom": [10.5, 10.5, 29.0], "elements": "O O O O O O Si O O O O O Si Si O O Si O O Si O O Si Si O O O Si O Si Si O O O O O Si O O O Si O O Si Si Si O Si Si Si Si Si O O Si Si O O O O O Si O O Si O O O O O O O Hf O Hf Hf O Hf Hf Hf O Hf O O O O O O O Hf Hf O Hf Hf O O O O Hf O O O Hf O O O O Hf O O O O O Hf O O O Hf Hf Hf O Hf O O O Hf Hf O O O O O O O O O O Hf Hf O O O Hf O O Te O O Sr O O O Sr O Sr O Sr Sr Sr O Te O", "tags": "110111010000111101000011111101010110011010100010111110011111100110000001211121212222122121212111212211212112111221112111122221221122122221211122111111111111111111", "positions_angstrom": [[9.922, 3.673, 10.408], [4.434, 9.982, 12.261], [5.738, 10.232, 6.138], [7.837, 8.009, 12.59], [2.352, 7.511, 11.5], [4.731, 1.214, 10.307], [6.43, 6.566, 7.366], [1.784, 4.967, 11.018], [1.25, 0.537, 7.251], [0.655, 1.933, 5.13], [3.642, 8.702, 6.576], [6.142, 5.999, 8.888], [6.684, 2.978, 13.01], [5.062, 6.7, 9.865], [10.091, 1.24, 8.886], [6.833, 10.064, 11.096], [0.728, 7.141, 7.767], [2.305, 1.939, 9.23], [9.621, 7.134, 5.22], [8.644, 1.46, 8.105], [10.139, 5.967, 7.524], [3.02, 0.403, 5.458], [2.892, 6.017, 11.707], [9.115, 1.592, 13.642], [8.448, 8.161, 10.053], [2.48, 1.346, 12.431], [9.414, 0.188, 14.287], [0.173, 4.802, 11.303], [0.461, 9.756, 5.025], [7.277, 8.482, 11.158], [0.999, 1.764, 8.287], [4.217, 5.67, 10.768], [2.16, 6.698, 7.114], [0.634, 7.48, 9.329], [7.463, 3.536, 11.66], [4.944, 6.432, 6.651], [1.363, 0.512, 5.634], [7.956, 2.266, 9.386], [10.187, 2.546, 14.486], [7.773, 0.113, 7.879], [3.43, 0.764, 9.428], [8.379, 9.39, 5.708], [5.6, 3.923, 13.639], [7.14, 9.61, 6.765], [4.124, 10.233, 6.515], [3.674, 7.267, 7.286], [5.849, 1.648, 12.498], [10.28, 2.947, 6.115], [1.192, 8.15, 12.475], [9.947, 7.636, 10.433], [2.848, 10.403, 11.951], [8.64, 2.744, 10.829], [7.736, 2.368, 14.078], [0.056, 8.493, 7.171], [9.87, 8.713, 5.718], [5.548, 0.437, 11.516], [9.179, 1.681, 11.976], [10.512, 8.688, 11.519], [3.299, 5.704, 13.193], [9.839, 6.159, 11.072], [10.445, 5.027, 15.279], [9.252, 5.818, 6.168], [8.962, 2.128, 6.653], [5.877, 7.72, 10.806], [0.578, 3.919, 14.286], [9.746, 4.379, 5.524], [3.961, 7.389, 8.882], [6.796, 8.162, 7.429], [7.65, 5.815, 6.573], [4.055, 0.388, 8.009], [0.745, 3.134, 7.431], [2.692, 10.132, 10.335], [5.52, 6.761, 22.233], [9.211, 1.523, 20.172], [7.327, 2.191, 19.412], [5.553, 6.787, 17.66], [5.52, 2.877, 23.706], [7.245, 8.968, 19.647], [3.77, 4.173, 23.336], [2.15, 9.346, 17.269], [2.02, 2.878, 23.709], [7.271, 9.424, 23.334], [10.77, 0.394, 21.948], [7.27, 2.924, 21.752], [10.59, 2.494, 18.135], [5.522, 8.13, 23.704], [5.52, 10.57, 23.758], [0.643, 0.093, 17.147], [3.768, 2.923, 21.751], [0.69, 6.955, 15.613], [3.77, 9.424, 23.334], [8.832, 6.936, 20.136], [7.268, 4.174, 23.336], [0.355, 3.602, 19.706], [5.416, 9.481, 20.149], [2.345, 4.218, 19.566], [3.77, 0.396, 21.944], [7.226, 5.649, 17.731], [9.018, 6.76, 22.234], [10.774, 8.174, 21.748], [2.135, 7.072, 20.123], [9.472, 9.341, 19.23], [10.77, 9.421, 23.335], [4.08, 2.47, 17.554], [3.771, 5.646, 21.947], [2.182, 5.841, 16.367], [7.208, 2.468, 17.514], [2.02, 6.76, 22.232], [1.589, 9.442, 19.435], [6.014, 4.051, 19.777], [4.246, 5.129, 18.119], [9.02, 8.129, 23.705], [9.02, 10.57, 23.763], [7.411, 5.443, 19.67], [0.339, 5.53, 18.821], [1.995, 8.549, 15.465], [10.771, 2.921, 21.754], [10.762, 0.62, 19.151], [10.648, 7.731, 19.546], [4.198, 3.359, 19.477], [1.664, 1.69, 20.124], [5.521, 1.51, 22.233], [3.771, 8.173, 21.749], [2.02, 5.319, 23.759], [5.52, 5.32, 23.761], [2.35, 5.918, 18.36], [2.02, 1.51, 22.236], [9.021, 2.879, 23.709], [6.799, 8.368, 17.807], [7.35, 0.247, 18.829], [9.016, 5.319, 23.762], [7.269, 5.646, 21.946], [0.815, 7.724, 17.599], [7.274, 8.174, 21.748], [2.02, 8.128, 23.703], [7.272, 0.398, 21.946], [2.021, 10.569, 23.761], [3.629, 8.859, 19.857], [10.769, 4.174, 23.338], [5.349, 1.7, 19.996], [5.845, 6.845, 19.961], [8.755, 3.97, 19.549], [9.022, 1.511, 22.237], [10.768, 5.646, 21.948], [5.296, 6.689, 15.734], [4.854, 0.765, 17.391], [0.079, 4.352, 12.813], [2.087, 3.404, 14.428], [8.902, 3.941, 16.899], [0.721, 7.157, 13.593], [2.014, 9.462, 12.987], [9.144, 7.77, 15.485], [4.056, 4.536, 15.52], [3.545, 10.494, 18.515], [3.626, 3.329, 12.314], [3.655, 10.544, 16.013], [4.194, 8.37, 14.432], [8.377, 10.06, 16.566], [1.44, 0.84, 14.776], [3.636, 7.824, 18.081], [7.577, 7.406, 14.469], [6.694, 8.97, 14.846]]}, "run_times": ["melt and quench of 2 cells with the learned potential PET-MAD, 64 runs (162 atoms): 2,706 to 5,179 s each on 4 vCPUs (AMD EPYC, Intel Xeon).", "r²SCAN relaxation, 128 runs (162 atoms): 121 to 1,333 s each on 16 vCPUs (AMD EPYC, Intel Xeon).", "HSE06 single point, 4 runs (162 atoms): 609 to 1,243 s each on 16 vCPUs (AMD EPYC, Intel Xeon)."]}